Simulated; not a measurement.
{"formula": "GaSb", "space_group": "P6_3mc", "property": "point defect", "of": {"defect": "O on Sb's site"}, "method": {"name": "r²SCAN+rVV10 supercell at one k-point, searched from several starting structures in PBEsol, corrected for its size, and set against HSE06's band edges", "program": "VASP 6.6.1, with our DFT code for the band edges and the permittivity, and pydefect 0.10.1 for the correction"}, "notes": ["O₂ is taken as no richer than at 1000 K and 1 bar, and all else is at 0 K.", "Only the nearest neighbours are listed, so longer bonds may be left out.", "The remaining notes are on the crystal's structure and ground state.", "The ground state's two gaps alone don't show whether spin–orbit coupling has inverted the bands.", "With spin–orbit coupling a gap in r²SCAN+rVV10 is usually too narrow, unless the bands are inverted, so it needn't be nearer the real one than the gap without."], "caution": "Some of these results are doubtful; see the notes after them.", "structure": {"cell": {"a": 4.301, "c": 7.094}, "sites": [["Ga", "2b", "1/3", "2/3", 0], ["Sb", "2b", "1/3", "2/3", 0.3737]], "relaxed_in": "r²SCAN+rVV10", "starting_structure": "a calculated one from the Materials Project"}, "values": {"host_band_gap_eV": 0.74, "stable_charges": [1, -1], "further_charges_may_be_stable": true, "transition_levels": [{"charges": "+1/-1", "above_valence_band_eV": 0.13, "below_conduction_band_eV": 0.61}], "formation_energy_with_fermi_level_at_valence_band_top_eV": {"+1": 2.62, "0": 2.84, "-1": 2.88, "-2": 3.79, "-3": 4.7}, "formation_energy_with_fermi_level_in_mid_gap_eV": 2.51, "growth_for_these_energies": {"favours_the_defect": "most", "chemical_potentials_from_elements_at_0_K_eV": {"O": -3.59, "Sb": -0.39}, "in_equilibrium_with": ["solid GaO from our own calculations"]}, "capture_of_a_carrier": {"charge_before": 1, "captures": "electron", "zero_phonon_line_eV": 0.52, "relaxation_energy_eV": 0.21, "mean_phonon_energy_meV": 10, "huang_rhys_factor": 20.5, "classical_barrier_to_nonradiative_capture_eV": 0.11, "emission_peak_if_radiative_eV": 0.31, "emission_width_at_300_K_eV": 0.25}}, "ground_state": {"method": "r²SCAN+rVV10", "program": "our DFT code", "energy_above_hull_meV_per_atom": 12, "magnetic_order": "none"}, "notes_on_the_results": {"notes": ["Charges from +1 to −3 were calculated, in a supercell of 48 atoms whose images lie 11.2 Å apart. There, at one mean-value k-point, away from Γ, VASP relaxed 22 defect structures with PBEsol, and then, with r²SCAN+rVV10, the best at each charge that the defect held. A relaxation stops, often at its first step in the second functional, once it is predicted to gain under 4 meV more in the first or 8 meV in the second, and that gain is counted. One that runs out of steps may have up to 50 meV left. The size correction (after Kumagai and Oba) uses a static permittivity of 14.8 to 15.3 by axis. Across a direct gap of only 0.45 eV that permittivity may be too large, and so the correction too small.", "Aligned by the mean electrostatic potential, HSE06's valence-band top lies 0.13 eV below r²SCAN+rVV10's, and its conduction-band bottom 0.20 eV above r²SCAN+rVV10's, whose gap is 0.41 eV with the supercell's settings. These values leave out spin–orbit coupling, which narrows the ground state's gap by 0.23 eV. Unless it is said below, a deep level stays put while those edges move, so its depth changes by that edge's shift.", "The level (+1/−1) takes more than one electron at once, but there the charge 0 lies 0.09 eV higher, so near that a negative U isn't shown.", "At a charge of +1, it has 3 Ga at 2.01 Å, where Sb had 4 Ga at 2.64 Å (of which 1 Ga is now 3.82 Å away), and lies 0.6 Å off the site. At a charge of −1, it has 3 Ga at 1.96 to 1.99 Å, where Sb had 4 Ga at 2.64 Å (of which 1 Ga is now 3.39 Å away), and lies 0.8 Å off the site, and one Ga atom has moved 1.7 Å towards the defect's site.", "At a charge of −3 it or the atoms near it can rearrange, but the best such structure that was found misses being stable by 0.34 eV where it comes nearest: it has 3 Ga at 1.91 to 2.11 Å, where Sb had 4 Ga at 2.64 Å (of which 1 Ga is now 3.08 Å away), and lies 1.1 Å off the site, and one Ga atom has moved 1.3 Å towards the defect's site.", "At a charge of +1 the defect can capture an electron from the conduction-band bottom, which frees 0.52 eV. The atoms then move, by 7.0 amu^½ Å in mass-weighted distance, and give 0.21 eV to phonons, so the emission peaks at 0.31 eV. By the forces that set off that motion, the phonons' mean energy is 10 meV, and so the Huang–Rhys factor is 20. That makes the band 0.11 eV wide at half its height in the cold, and 0.25 eV at 300 K. The two states' parabolas cross 0.11 eV up, which is the classical barrier to capture without light. Any error in HSE06's gap passes into these energies. This capture is at the level (+1/0), 0.22 eV above the valence-band top and 0.52 eV below the conduction-band bottom. That isn't among the levels above, since the state at a charge of 0 misses being stable by 0.09 eV where it comes nearest. In that state, with one unpaired electron and 38% of the atoms' spin on one Ga, it has 3 Ga at 2.02 Å, where Sb had 4 Ga at 2.64 Å (of which 1 Ga is now 3.03 Å away), and lies 0.5 Å off the site. Stiff modes rule the phonons' mean energy, so the Huang–Rhys factor is a lower bound. In our tests in GaN, this method's emission peaks were 0.15 to 0.9 eV too low.", "The remaining notes are on the crystal's structure and ground state.", "The crystal lies 12 meV per atom above another structure of this formula, one from the Materials Project in space group F-43m.", "In r²SCAN+rVV10, a gap as narrow as this crystal's is often half the real one, or less."], "on_the_method": {"known_error": "Twenty donors' levels were 0.15 eV from measured ones on average, but the seven deeper than 0.1 eV were 0.4 off and the worst 1.4; formation energies were 0.5 eV off for Schottky and Frenkel pairs, nearly all in halides, and a like calculation of neutral oxygen vacancies was 0.8 eV off."}}, "run_times": {"this_property": ["Our DFT code, r²SCAN single point, 2 runs (4 atoms): 6 s (108 k-points) and 9 s (486 k-points) on 4 vCPUs.", "Our DFT code, r²SCAN single point with band energies, 2 runs (4 atoms, 245 k-points): 7 s (bands at 15 k-points) and 12 s (bands at 112 k-points) on 4 vCPUs (Intel Xeon).", "Our DFT code, HSE06 single point with band energies (4 atoms, 196 k-points, bands at 2 k-points): 27 s on 16 vCPUs (AMD EPYC).", "Our DFT code, r²SCAN single point with band energies (4 atoms, 196 k-points, bands at 4 k-points): 6 s on 4 vCPUs (AMD EPYC).", "Our DFT code, r²SCAN DFPT Γ-point phonons, permittivity and Born charges with their ground state (4 atoms, 486 k-points, 1,568-point k-mesh for the density and further k-points of its own for the field's response): 68 s on 16 vCPUs (AMD EPYC).", "pydefect, finite-size charge corrections, 23 runs: 2 to 3 s each on 4 vCPUs (AMD EPYC), summing to 52 s.", "Its runs, timed or not, include those on the perfect crystal, and any on an element, but not those behind its hull of competing phases."]}}